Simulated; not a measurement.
{"formula": "Hf3Ti3Sn", "space_group": "P6_3/m", "property": "electric field gradients and quadrupole couplings", "method": {"name": "r²SCAN", "program": "dft", "known_error": "In our tests on 74 crystals, none a known magnet or with a U, 83 quadrupole couplings lay typically 10% from the measured ones, but small ones can be far off, and in four salts with nearly degenerate d orbitals Fe's Mössbauer splittings were mostly 1.6 to 3 times too large."}, "notes": ["The gradients are for atoms at rest. Vzz is the tensor's principal value of largest size. A coupling is the size of eQVzz/h, for the isotope's tabulated quadrupole moment Q (Stone, IAEA, INDC(NDS)-0833, 2021).", "Spin–orbit coupling is left out, which can move the gradients at and beside Hf and Sn. In our tests it moved some heavy elements' by next to nothing, and Bi's in Bi₂Se₃ by over half."], "caution": "Some of these results are doubtful; see the notes after them.", "structure": {"cell": {"a": 8.237, "c": 4.755}, "sites": [["Hf", "6h", 0.0873, 0.2586, 0.25], ["Ti", "6h", 0.5074, 0.4127, 0.25], ["Sn", "2c", "1/3", "2/3", 0.25]], "relaxed_in": "r²SCAN", "starting_structure": "a calculated one from the Alexandria database"}, "values": {"sites": {"Hf": {"Vzz_1e21_V_per_m2": -14.2, "asymmetry": 0.73, "isotope": "177Hf", "quadrupole_coupling_size_MHz": 1155, "highest_NQR_line_MHz": 234}, "Ti": {"Vzz_1e21_V_per_m2": -0.54, "asymmetry": 0.96, "isotope": "49Ti", "quadrupole_coupling_size_MHz": 3.25, "highest_NQR_line_MHz": 0.627}, "Sn": {"Vzz_1e21_V_per_m2": -1.27, "asymmetry": 0.03}}}, "ground_state": {"method": "r²SCAN", "program": "dft", "energy_above_hull_meV_per_atom": 75, "magnetic_order": "ferrimagnetic", "kind_of_order_is_decided_in_this_method": false}, "notes_on_the_results": {"notes": ["At Hf and Sn, a coarser mesh of k-points may change the gradient by up to a quarter, or by 0.04 × 10²¹ V/m² where it is small.", "The gradients are those of the magnetic state, whose order, uneven filling of the orbitals or slight distortion can give a site a gradient or an asymmetry that the structure's symmetry forbids. Where it makes a site's atoms differ, the largest is given. Vzz runs from −0.54 to +0.51 at Ti and from −14.2 to −13.7 at Hf. An NQR line leaves out the hyperfine field of that order, which would split it.", "Where the asymmetry is near 1, Vzz's sign and axis say little.", "The remaining notes are on the crystal's structure and ground state.", "The magnetic order is undecided, since the lowest states are too close to rank with confidence. Only some starts reach its moments, and DFT often gives such a metal moments that the real one lacks, so this one's may not be real."]}, "run_times": {"this_property": ["r²SCAN single point with electric field gradients, 2 runs (14 atoms, spin-polarised): 2.3 min (324 k-points) and 5.0 min (672 k-points) on 16 vCPUs (Intel Xeon)."]}}